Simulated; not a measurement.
{"formula": "Sr6PdAu", "space_group": "R-3", "property": "Mössbauer parameters", "of": {"nucleus": "197Au"}, "method": {"name": "r²SCAN", "program": "dft", "known_error": "Those of linear gold(I) were 11 to 38% too small, and those of square-planar gold(III) up to 1.9 mm/s off, most of all where the measured one is near zero. These runs use the DFT code's usual PAW data, as the ground state did."}, "notes": ["The hyperfine field rests on the calculated magnetic order, leaves out its orbital and dipolar parts, which can be as large, and isn't given as a value. It has hardly been tested at this nucleus, and may be several times off.", "Spin–orbit coupling is left out, which can move the gradients at and beside Au. In our tests it moved some heavy elements' by next to nothing, and Bi's in Bi₂Se₃ by over half.", "The gradients are those of the magnetic state, whose order, uneven filling of the orbitals or slight distortion can give a site a gradient or an asymmetry that the structure's symmetry forbids.", "The line was fitted to shifts from −1.47 to +2.45 mm/s, so one outside that range may be further off."], "caution": "The crystal's structure or ground state is in some doubt; see the notes after the results.", "structure": {"cell": {"a": 7.555, "c": 21.745}, "sites": [["Sr", "18f", 0.0055, 0.3286, 0.0821], ["Pd", "3a", 0, 0, 0], ["Au", "3b", 0, 0, 0.5]], "relaxed_in": "r²SCAN", "starting_structure": "a calculated one from the Alexandria database"}, "values": {"sites": {"Au": {"isomer_shift_mm_per_s": null, "quadrupole_splitting_mm_per_s": 0.36, "Vzz_1e21_V_per_m2": 3.36, "asymmetry": 0, "Vzz_axis": "along c", "contact_hyperfine_field_T": null}}}, "ground_state": {"method": "r²SCAN", "program": "dft", "energy_above_hull_meV_per_atom": 4, "magnetic_order": "ferromagnetic", "kind_of_order_is_decided_in_this_method": false}, "notes_on_the_results": {"notes": ["The parameters are for atoms at rest. Velocities are for the γ ray of 77.3 keV. The splitting has the sign of eQVzz, for the ground level's tabulated quadrupole moment Q of +547 mb (Stone, IAEA, INDC(NDS)-0833, 2021).", "At Au the isomer shift comes out as +8.53 mm/s.", "At Au the calculation gives a contact hyperfine field of −1.9 T, counted as positive along the crystal's net spin moment.", "The isomer shift is against a source in Pt, from the density at the nucleus by a straight line that is fitted to the measured shifts of 12 sites. It misses those by nearly a fifth of their range, so the shift isn't given as a value.", "The remaining notes are on the crystal's structure and ground state.", "The magnetic order is undecided, since no order with opposed spins was tried. DFT often gives a metal weak moments that the real one lacks, so this one's may not be real."]}, "run_times": {"this_property": ["r²SCAN single point with electric field gradients (8 atoms, 11×11×11 k-mesh, spin-polarised): 5.8 min on 16 vCPUs (Intel Xeon).", "r²SCAN single point with electric field gradients on a coarser k-mesh as a check (8 atoms, 648 k-points, spin-polarised): 2.8 min on 16 vCPUs (Intel Xeon).", "Together these used 2.3 vCPU-hours."]}}